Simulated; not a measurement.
{"formula": "Zr2Pd", "space_group": "I4/mmm", "property": "surface energy and work function", "of": {"face": "(1 0 3)", "termination": "Zr2Pd, with Zr2Pd at 2.45 Å beneath it as cut"}, "method": {"name": "r²SCAN on a slab", "program": "our DFT code", "known_error": "In our r²SCAN tests, work functions were 0.2 eV too low on average and up to 0.7 (37 faces of 16 crystals), and five elements' mean surface energies within 21% of measurement; compounds' are untested."}, "notes": ["The surface stress is rough: in our test on one face of a metal, it went from 0.8 to 1.9 N/m with the mesh and the thickness.", "The cut breaks 20.4 Zr–Zr (3.11 to 3.38 Å), 16.3 Zr–Pd (2.90 Å) and 4.1 Pd–Pd (3.33 Å) bonds per nm², for the two new faces together.", "The slab is bare and stoichiometric. A learned potential (PET-OMat) chose its cut and starting positions, from which r²SCAN relaxed it. A reconstruction may have been missed, and no other thickness was tried."], "caution": "The crystal's structure or ground state is in some doubt; see the notes after the results.", "structure": {"cell": {"a": 3.333, "c": 10.812}, "sites": [["Zr", "4e", 0, 0, 0.3436], ["Pd", "2a", 0, 0, 0]], "relaxed_in": "r²SCAN", "starting_structure": "a measured one from the Crystallography Open Database", "slab": {"atoms": 18, "thickness_A": 14.7, "surface_cell": {"a": 3.33, "b": 7.55, "gamma": 102.8}}}, "values": {"surface_energy_J_per_m2": 1.61, "work_function_eV": 3.85, "tensile_surface_stress_averaged_over_directions_N_per_m": 2.1, "outer_atoms_move_out_from_slab_middle_A": {"Zr": 0.04, "Pd": -0.3}}, "ground_state": {"method": "r²SCAN", "program": "our DFT code", "energy_above_hull_meV_per_atom": 0, "magnetic_order": "none"}, "notes_on_the_results": {"notes": ["The remaining notes are on the crystal's structure and ground state.", "Only estimates put some other structures of this formula higher, so one may still be lower. They rest partly on a stored DFT result in VASP's r²SCAN, shifted by a fit to the scale of our DFT code's r²SCAN, and partly on a structure that a learned potential relaxed, and DFT didn't."]}, "run_times": {"this_property": ["The learned potential PET-OMat, first guess at the structure, which DFT may not use (3 atoms): 8 s on 4 vCPUs (AMD EPYC).", "The learned potential PET-OMat, screening and relaxations of candidate slabs, 3 runs (at most 112 atoms): from 29 s (1 face) to 2.0 min (13 faces) on 16 vCPUs (AMD EPYC), summing to 3.0 min.", "Our DFT code, r²SCAN relaxation in a fixed cell, 4 runs (cell with vacuum): from 27 s (18 atoms, 64 k-points, 4 steps) to 1.9 min (15 atoms, 121 k-points, 8 steps) on 16 vCPUs, summing to 4.2 min.", "Our DFT code, r²SCAN relaxation in a fixed cell (9 atoms, 121 k-points, cell with vacuum, 4 steps): 27 s on 4 vCPUs (AMD EPYC).", "Our DFT code, r²SCAN single point, 6 runs: from 10 s (6 atoms, 12×12×12 k-mesh) to 68 s (15 atoms, 170 k-points, cell with vacuum) on 16 vCPUs (AMD EPYC), summing to 3.7 min.", "Our DFT code, r²SCAN single point, 4 runs: from 24 s (9 atoms, 289 k-points, cell with vacuum) to 47 s (3 atoms, 3,672 k-points) on 4 vCPUs (AMD EPYC), summing to 2.4 min.", "Together these used 3.1 vCPU-hours.", "These runs were for 5 cuts of its faces together."]}}